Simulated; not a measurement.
{"formula": "Rb3NaAg2Bi2", "space_group": "Pm", "property": "relaxed structure and formation energy", "method": {"name": "r²SCAN+rVV10", "program": "our DFT code"}, "notes": ["The values with spin–orbit coupling rest on a further run, with no atom moved. All the others leave it out. In our tests on six compounds, our DFT code and VASP differed by 0.01 eV per atom on average in the coupling's effect on the formation energy.", "The hull is built from a list of measured and predicted phases of these elements, in the same method. Most of those were relaxed by a learned potential and then loosely by DFT, which in a few left the potential's cell as it was.", "In our tests the cohesive energies of 22 transition metals missed by 0.4 eV per atom on average, and a compound carries its elements' errors in proportion.", "Without spin–orbit coupling, which lowers free atoms of Tl, Pb, Bi and Po, the cohesive energy is too high.", "A label such as Rb1 counts that element's sites, in the structure's order.", "The formation energy is relative to bcc Rb, bcc Na, fcc Ag and rhombohedral Bi.", "Our list of phases has no other structure of this formula, so none was compared.", "With spin–orbit coupling a gap in r²SCAN+rVV10 is usually too narrow, so it needn't be nearer the real one than the gap without."], "caution": "Some of these results are doubtful; see the notes after them.", "structure": {"cell": {"a": 6.498, "b": 6.245, "c": 7.255, "beta": 103.53}, "sites": [["Rb", "1a", 0, 0, 0], ["Rb", "1a", 0.3789, 0, 0.6765], ["Rb", "1b", 0.107, 0.5, 0.348], ["Na", "1b", 0.7419, 0.5, 0.6647], ["Ag", "2c", 0.5533, 0.2423, 0.1892], ["Bi", "1a", 0.8226, 0, 0.4648], ["Bi", "1b", 0.3271, 0.5, 0.9016]], "relaxed_in": "r²SCAN+rVV10", "before_relaxation": {"source": "a calculated one from the Open Quantum Materials Database", "space_group": "Pm", "cell": {"a": 6.76, "b": 6.359, "c": 7.034, "beta": 102.82}, "sites": [["Rb", "1a", 0, 0, 0], ["Rb", "1a", 0.3651, 0, 0.6607], ["Rb", "1b", 0.0727, 0.5, 0.351], ["Na", "1b", 0.7026, 0.5, 0.6763], ["Ag", "2c", 0.542, 0.2466, 0.1896], ["Bi", "1a", 0.8107, 0, 0.4643], ["Bi", "1b", 0.3026, 0.5, 0.9014]]}}, "values": {"formation_energy_eV_per_atom": -0.35, "energy_above_hull_meV_per_atom": 31, "cohesive_energy_eV_per_atom": 2.23, "band_gap_eV": 1.0, "gap_is_direct": false, "least_direct_gap_eV": 1.17, "density_g_per_cm3": 5.3, "volume_Å3_per_atom": 35.78, "magnetic_order": "none", "formation_energy_with_spin_orbit_eV_per_atom": -0.339, "band_gap_with_spin_orbit_eV": 0.74, "least_direct_gap_with_spin_orbit_eV": 0.91, "dimensions_of_bonding": 3, "is_polar": true, "nearest_neighbours_Å": {"Ag–Bi": 2.77, "Na–Bi": 3.52, "Rb–Bi": 3.57, "Rb–Na": 3.67, "Rb–Rb": 3.78}, "neighbours": {"Rb1": "4 Rb (1 at 3.78, 2 at 3.97 and 1 at 4.17 Å), 4 Bi (1 at 3.78, 1 at 3.81 and 2 at 3.94 Å), 4 Ag (2 at 3.80 and 2 at 3.85 Å) and 2 Na at 4.07 Å", "Rb2": "4 Bi (1 at 3.57 and 3 at 3.58 Å), 4 Rb (1 at 3.78, 2 at 4.07 and 1 at 4.17 Å), 2 Na at 3.93 Å and 4 Ag (2 at 3.93 and 2 at 4.24 Å)", "Rb3": "2 Na at 3.67 and 4.23 Å, 4 Ag (2 at 3.73 and 2 at 3.86 Å), 4 Bi (2 at 3.82, 1 at 3.83 and 1 at 3.94 Å) and 4 Rb (2 at 3.97 and 2 at 4.07 Å)", "Na": "4 Bi (1 at 3.52, 2 at 3.53 and 1 at 3.79 Å), 6 Rb at 3.67 to 4.23 Å and 2 Ag at 3.74 Å", "Ag": "2 Bi at 2.77 and 2.78 Å, 2 Ag at 3.03 and 3.22 Å, 6 Rb at 3.73 to 4.24 Å and 1 Na at 3.74 Å", "Bi1 and Bi2": "2 Ag at 2.77 to 2.78 Å (66 to 71° apart), 2 Na at 3.52 to 3.79 Å and 6 Rb at 3.57 to 3.94 Å"}, "lowest_mixture_of_other_formulas": [{"formula": "Rb2AgBi", "space_group": "Cmcm", "share_of_atoms": 0.667, "formation_energy_eV_per_atom": -0.386, "structure_is_by_analogy": true}, {"formula": "Na3Bi", "space_group": "P6_3/mmc", "share_of_atoms": 0.167, "formation_energy_eV_per_atom": -0.495, "structure_is_from": "the Materials Project"}, {"formula": "RbBi", "space_group": "P2_1/c", "share_of_atoms": 0.083, "formation_energy_eV_per_atom": -0.483, "structure_is_from": "the Materials Project"}, {"formula": "Ag", "share_of_atoms": 0.083}], "energy_above_that_mixture_meV_per_atom": 31}, "notes_on_the_results": {"notes": ["DFT reaches this structure both by itself and after a learned potential has taken the relaxation's first steps. No distortion of lower symmetry was looked for, except any that an order of spins or orbitals brings, so the crystal may be unstable against one.", "No moments survive from a start with parallel spins.", "The band gap is indirect, from the zone-boundary point k = (0.5, 0, −0.5) to Γ. The least direct gap lies at Γ. Here k is in the reciprocal axes of the conventional cell.", "At its size, the gap in r²SCAN+rVV10 is typically 20 to 40% too narrow, by our tests, and can be under half the real one."], "on_the_method": {"known_error": "On compounds with a large volume per atom in our tests, it missed measured formation enthalpies by 0.06 eV per atom and volumes by 1.7% on average. Its competing phases and elements may have used any of our builds. Put on one zero, their energies agreed within 0.13 meV per atom in nine of ten, but about one magnetic run in fifty ended in another state."}}, "run_times": {"relaxation_and_ground_state": ["The learned potential PET-MAD, first guess at the structure, which DFT may not use (8 atoms): 10 s on 4 vCPUs (Intel Xeon).", "Our DFT code, r²SCAN+rVV10 single point, 3 runs (8 atoms): from 12 s (24 k-points) to 32 s (36 k-points, spin-polarised) on 4 vCPUs (Intel Xeon), summing to 75 s.", "Our DFT code, r²SCAN+rVV10 relaxation, 2 runs (8 atoms): 15 s (60 k-points, 7 steps) and 25 s (126 k-points, 4 steps) on 16 vCPUs (Intel Xeon).", "Our DFT code, r²SCAN+rVV10 relaxation (8 atoms, 36 k-points, 6 steps): 34 s on 4 vCPUs (Intel Xeon).", "Our DFT code, r²SCAN+rVV10 single point with band energies (8 atoms, 36 k-points, bands at 100 k-points): 12 s on 16 vCPUs (Intel Xeon).", "Our DFT code, r²SCAN+rVV10 single point with band energies (8 atoms, 36 k-points, bands at 25 k-points): 28 s on 4 vCPUs (Intel Xeon).", "Our DFT code, r²SCAN+rVV10+SOC single point with band energies, 2 runs (8 atoms, 24 k-points): 16 s (with a search for the band edges over many further k-points) and 19 s (bands at 14 k-points) on 16 vCPUs (Intel Xeon).", "Together these used 33 vCPU-minutes."]}}